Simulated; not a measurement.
{"formula": "TiCl4", "space_group": "P2_1/c", "property": "orbital make-up of the electronic states", "method": {"name": "r²SCAN+rVV10, with Löwdin's projections of the states", "program": "our DFT code", "known_error": "In our tests on 61 crystals, our DFT code and VASP agreed within 0.05 eV on a centre and 1 point on a share nine times in ten, but another choice of orbitals often changes a share by 10 to 60% of itself, and typically moves a centre by 0.1 eV, or by 0.3 for an early metal's d and 0.7 for a metal's p."}, "notes": ["Our DFT code projects the states on free atoms' orbitals, made orthogonal by Löwdin's method, and our own script averages over energy, so counts and shares are approximate.", "A shell's centre is the mean energy of the middle 80% of its filled states, over all its element's atoms, and its marks are the means around their 10% and 90% points. Its count includes its share of the bonds, so a formally empty shell has one too.", "Energies are from the valence-band top, and states are counted down to −17 eV. A shell may have gaps between its marks, so its centre is a mean and needn't be a level. Weight in a distant band can pull a mark far out, and the centre too.", "The shares of the highest filled and the lowest empty state are means over any states that are degenerate with them. Those within 0.3 eV can differ, since a flatter band nearby can outweigh that state.", "The rest of the states lies in shells that aren't named, such as most elements' outer s, or in no orbital, as between the atoms. Most metals' empty p shells aren't projected on, so their neighbours' counts and shares take in part of that weight.", "The remaining notes are on the crystal's structure and ground state.", "A real form can lie above another if it is made at high pressure or temperature. DFT can also misrank two forms, as r²SCAN puts rutile above anatase, and hcp Co above bcc.", "In a crystal of molecules, the gap in r²SCAN+rVV10 was typically 35 to 45% narrower than by G₀W₀ in our tests."], "caution": "The crystal's structure or ground state is in some doubt; see the notes after the results.", "values": {"filled_shells": {"Ti 3d": {"electrons_per_atom": 2.5, "centre_eV": null, "lower_mark_eV": null, "upper_mark_eV": -1.0}, "Cl 3p": {"electrons_per_atom": 5.3, "centre_eV": -1.28, "lower_mark_eV": -2.3, "upper_mark_eV": -0.2}}, "shares_within_0.3_eV_of_the_valence_band_top_percent": {"Cl 3p": 99, "Ti 3d": 1}, "shares_within_0.3_eV_of_the_conduction_band_bottom_percent": {"Ti 3d": 77, "Cl 3p": 20, "the rest": 2}, "shares_of_the_highest_filled_state_percent": {"Cl 3p": 99}, "shares_of_the_lowest_empty_state_percent": {"Ti 3d": 79, "Cl 3p": 18, "the rest": 3}}, "structure": {"cell": {"a": 9.558, "b": 6.406, "c": 9.577, "beta": 102.05}, "sites": [["Ti", "4e", 0.25, 0.0786, 0.3698], ["Cl", "4e", 0.0676, 0.0767, 0.1911], ["Cl", "4e", 0.1916, 0.581, 0.0495], ["Cl", "4e", 0.311, 0.1009, 0.9274], ["Cl", "4e", 0.427, 0.5832, 0.8065]], "relaxed_in": "r²SCAN+rVV10", "starting_structure": "a measured one from the Crystallography Open Database"}, "ground_state": {"method": "r²SCAN+rVV10", "program": "our DFT code", "energy_above_hull_meV_per_atom": 12, "magnetic_order": "none"}, "notes_on_the_results": {"notes": ["Part of Ti 3d lies far down, among the s bands, which pull its lower mark down to −6.9 eV, and can pull its centre too, which comes out at −1.80 eV, so neither is given as a value.", "The remaining notes are on the crystal's structure and ground state.", "The crystal lies 12 meV per atom above another structure of this formula, one built by analogy with a form of TiI₄, in space group C2/c."]}, "run_times": {"this_property": ["Our DFT code, r²SCAN+rVV10 single point with density of states (20 atoms, 36 k-points, 324-point k-mesh for the density of states): 50 s on 16 vCPUs (AMD EPYC)."]}}